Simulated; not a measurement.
{"formula": "CaSnRuO6", "space_group": "P-31c", "property": "Bader charges", "method": {"name": "r²SCAN, with Bader's analysis of the density", "program": "our DFT code", "known_error": "In our tests on over 100 crystals, our DFT code's and VASP's mean charges of an element differed by 0.01 e in the median, and by about 0.3 e at most, in perchlorates, where our DFT code's match a calculation with all the electrons."}, "notes": ["A Bader charge is not an oxidation state: in a salt it's usually smaller, and in an alloy it also counts how the atoms share the space.", "Our own script averages the atoms' charges, and gives any maximum of the density on a bond between two like atoms of a non-metal or metalloid to those atoms.", "Electrons between the atoms, as in an electride, count as an atom's unless the density has a maximum there.", "The values leave out spin–orbit coupling.", "The remaining notes are on the crystal's structure and ground state.", "Without a U, r²SCAN can turn an insulating oxide or halide with moments into a metal.", "The magnetic orders were compared without spin–orbit coupling, which is strong on Ru, and can change which is lowest.", "r²SCAN can give a metal moments that are too large, or that the real one lacks, and can choose the wrong order."], "caution": "The crystal's structure or ground state is in some doubt; see the notes after the results.", "values": {"mean_charges_e": {"Ca": 1.67, "Sn": 2.55, "Ru": 2.27, "O": -1.08}, "mean_basin_volumes_Å3": {"Ca": 12.3, "Sn": 10.2, "Ru": 9.4, "O": 14.4}}, "structure": {"cell": {"a": 5.274, "c": 9.799}, "sites": [["Ca", "2b", 0, 0, 0], ["Sn", "2c", "1/3", "2/3", 0.25], ["Ru", "2d", "2/3", "1/3", 0.25], ["O", "12i", 0.0206, 0.3776, 0.6405]], "relaxed_in": "r²SCAN", "starting_structure": "a calculated one from the Alexandria database"}, "ground_state": {"method": "r²SCAN", "program": "our DFT code", "energy_above_hull_meV_per_atom": 107, "magnetic_order": "ferromagnetic"}, "notes_on_the_results": {"notes": ["The remaining notes are on the crystal's structure and ground state.", "The Ru ions lie on a symmetry axis and, by a rough count from the net moment, may have their d level partly filled. Uniform strains that split it led to no clearly lower state, but no run started from a Jahn–Teller distortion that alternates from ion to ion. So r²SCAN could have missed a gap that needs such a distortion, or an order of the orbitals or charges."]}, "run_times": {"this_property": ["Our DFT code, r²SCAN single point with Bader charges (18 atoms, 600 k-points, spin-polarised): 31 s on 16 vCPUs (AMD EPYC)."]}}